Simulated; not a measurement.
{"formula": "Cu8SiS6", "space_group": "Pmn2_1", "property": "band gap", "method": {"name": "HSE06, without phonons or spin–orbit coupling, but for the values that name the coupling", "program": "dft", "known_error": "In our tests on 80 compounds of Cu or Ag, HSE06 missed the measured gap by 0.35 eV on average, and was usually too narrow."}, "structure": {"cell": {"a": 6.986, "b": 6.867, "c": 9.635}, "sites": [["Cu", "2a", 0, 0.1024, 0], ["Cu", "2a", 0, 0.2361, 0.4496], ["Cu", "4b", 0.2069, 0.0246, 0.2261], ["Cu", "4b", 0.2084, 0.614, 0.8234], ["Cu", "4b", 0.2099, 0.6523, 0.1215], ["Si", "2a", 0, 0.7513, 0.4783], ["S", "2a", 0, 0.2813, 0.2159], ["S", "2a", 0, 0.5067, 0.6147], ["S", "2a", 0, 0.7691, 0.9703], ["S", "2a", 0, 0.9954, 0.6099], ["S", "4b", 0.2463, 0.2541, 0.8596]], "relaxed_in": "r²SCAN", "starting_structure": "a calculated one from the Materials Project"}, "values": {"band_gap_eV": 1.99, "gap_type": "direct", "valence_top_at": "Γ", "conduction_bottom_at": "Γ", "least_direct_gap_eV": 1.99, "band_gap_with_spin_orbit_eV": 1.97}, "measured": ["Measured on Cu8SiS6 (phase matching PDF 00-039-1198, Pmn21): band gap 1.84 eV (film, photoluminescence)."], "ground_state": {"method": "r²SCAN", "program": "dft", "energy_above_hull_meV_per_atom": 48, "band_gap_eV": 1.14, "magnetic_order": "none"}, "notes_on_the_results": {"notes": ["The gap with spin–orbit coupling is HSE06's, less the 0.02 eV that the coupling takes from the gap in r²SCAN on this structure."]}, "run_times": {"this_property": ["HSE06 single point with band energies (30 atoms, 32 k-points, bands at 2 k-points): 92 s on 32 vCPUs (AMD EPYC).", "r²SCAN+SOC single point with band energies (30 atoms, 24 k-points, with a search for the band edges over many further k-points): 3.9 min on 16 vCPUs (AMD EPYC).", "Together these used 1.9 vCPU-hours.", "Of these, the runs added for a study of the band edges with spin–orbit coupling (methods run: r²SCAN+SOC) used 62 vCPU-minutes.", "A calculation may also rest on runs that weren't added for it."]}}